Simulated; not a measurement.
{"material": "PbSnO₃/Ba₀.₅Pb₀.₅TiO₃ on PbSnO₃(001)", "family": "junctions of perovskite oxides", "design": {"substrate": "PbSnO3", "face": "001", "first": "PbSnO3", "second": "Ba0.5Pb0.5TiO3"}, "junction": "PbSnO₃/Ba₀.₅Pb₀.₅TiO₃ on PbSnO₃(001)", "structure": "perovskite", "substrate": "PbSnO₃", "face": "(001)", "method": {"program": "dft", "version": "0.2.0 for most permittivities and relaxations of superlattices", "settings": "PAW at 520 eV. Each layer is relaxed in r²SCAN as a strained bulk crystal. Its band edges are those of a dielectric-dependent hybrid, which is PBE0 with its share of exact exchange set once to the inverse of the layer's electronic permittivity in r²SCAN. r²SCAN adds the shifts from a finer k-mesh and from spin–orbit coupling. The potentials at the atoms of an r²SCAN superlattice line up the two layers, whose middles are held while the interfaces relax, and the barriers are the mean of its two interfaces'."}, "check_against_measurements": {"summary": "The barrier for holes was compared with five measured junctions (Schafranek et al., 2011; Treske et al., 2015; Baniecki et al., 2017; Kim et al., 2019; Hoffmann et al., 2026), which are too few for a verdict. Two of the five are photoemission values that their authors think 0.3 and 0.4 eV too small, and two more junctions were left out since laboratories disagree. Its mean error was 0.58 eV in a value, more than the measured values' mean size of 0.34 eV, and 0.43 eV in a change between two junctions, which beats predicting no change (0.73 eV) only through one of the five. Two barriers calculated as 1.1 eV were measured as 0.16 and 0.30 eV, and one calculated as −0.54 eV as 0.15 eV. HSE06, which hadn't been chosen beforehand, did better on the same five, with 0.37 eV in a value and 0.16 eV in a change. The barrier for electrons did worse than predicting no change, with a mean error of 1.2 eV on six junctions, whose values were derived from valence offsets and gaps, or from tunnelling fits that their authors call underestimates (Kim et al., 2017 and 2019; Cho et al., 2021). Alloys and the gaps are unchecked.", "properties": {"barrier for holes": {"bar": "missed, with too few cases, an error in a change of 0.43 eV, against a bar of 0.35 and 0.73 for predicting no change, and an error in a value of 0.58 eV, against a bar of 0.17", "least_change_taken_as_resolved": "0.75 eV"}}, "failed": {"barrier for electrons": "an error in a change of 0.83 eV, against a bar of 0.13 and 0.27 for predicting no change"}}, "warnings": "An alloy is one small ordered cell, the interfaces are undoped, and the atoms don't vibrate. Whether a layer could be grown, or would relax its strain, separate or take another structure, is untested. Each bulk layer keeps a centre of inversion, so a ferroelectric is calculated unpolarised. The superlattice's free planes can polarise. In five junctions with a titanate, barring their moves in the plane changed the r²SCAN line-up by up to 0.05 eV. Relaxed in the DFT code's r²SCAN, eleven alloys' lattice constants lay from 0.1% below to 0.8% above the interpolated ones, so an alloy's strains can be out by that much. Two B cations in equal amounts are in rock-salt order, whose gap may be far from a random alloy's. The layers share an AO plane at one interface and a BO₂ plane at the other, and the barriers are the mean of the two. Those planes leave no charge even where the cations' valences differ, so any electron gas is left out.", "definitions": "The barrier for electrons is the second layer's conduction edge less the first's, and that for holes is the first's valence edge less the second's. Of the four methods, the last is the result, and the only one that the check against measurements speaks of. The substrate only sets the lattice in the plane. Strain is positive under tension, against a lattice that in an alloy is interpolated linearly between calculated ones.", "barriers_from_the_first_layer_into_the_second_eV": {"r²SCAN": {"electrons": -0.463, "holes": 0.201}, "HSE06": {"electrons": -0.212, "holes": 0.093}, "dielectric-dependent hybrid": {"electrons": -0.324, "holes": -0.018}, "that hybrid with spin–orbit coupling": {"electrons": -0.309, "holes": -0.041}}, "calculated_alignment": "between straddling and staggered, as one barrier is under 0.1 eV", "layers": [{"material": "PbSnO₃", "is_an_ordered_model_of_an_alloy": false, "strains_along_the_cell_vectors_in_the_plane_percent": [0.0, 0.0], "principal_strains_in_the_plane_percent": [0.0, 0.0], "strain_along_the_growth_percent": -0.24, "mean_bonds_A": {"Sn–O": 2.066}, "mean_B_O_B_angles_degrees": {"in the plane": 160.4, "across the plane": 159.3}, "electronic_permittivity_r2scan": 5.58, "share_of_exact_exchange": 0.179, "orbitals_of_the_edges_r2scan": {"valence": {"O 2p": 0.794, "Pb 6s": 0.194, "Pb 6p": 0.005}, "conduction": {"O 2s": 0.125, "O 2p": 0.263, "Sn 5s": 0.56, "Pb 6s": 0.045, "Pb 6p": 0.006}}, "gap_eV": {"r²SCAN": 2.191, "HSE06": 2.878, "dielectric-dependent hybrid": 3.022, "that hybrid with spin–orbit coupling": 3.003}, "structure_before_relaxing_A": {"symbols": ["O", "O", "O", "O", "O", "O", "O", "O", "O", "O", "O", "O", "Sn", "Sn", "Sn", "Sn", "Pb", "Pb", "Pb", "Pb"], "cell": [[5.759, 0.0, 0.0], [0.0, 5.759, 0.0], [0.0, 0.0, 8.144]], "positions": [[1.295775, 1.583725, -0.203611], [4.175275, 1.295775, 0.203611], [1.583725, 4.463225, -0.203611], [4.463225, 4.175275, 0.203611], [0.287934, 0.0, 2.036], [2.591566, 2.8795, 2.036], [1.295775, 1.583725, 4.275611], [4.175275, 1.295775, 3.868389], [1.583725, 4.463225, 4.275611], [4.463225, 4.175275, 3.868389], [-0.287934, 0.0, 6.108], [3.167434, 2.8795, 6.108], [0.0, 0.0, 0.0], [2.8795, 2.8795, 0.0], [0.0, 0.0, 4.072], [2.8795, 2.8795, 4.072], [2.8795, 0.0, 2.036], [0.0, 2.8795, 2.036], [2.8795, 0.0, 6.108], [0.0, 2.8795, 6.108]]}, "structure_after_relaxing_A": {"symbols": ["O", "O", "O", "O", "O", "O", "O", "O", "O", "O", "O", "O", "Sn", "Sn", "Sn", "Sn", "Pb", "Pb", "Pb", "Pb"], "cell": [[5.759, 0.0, 0.0], [0.0, 5.759, 0.0], [0.0, 0.0, 8.124748]], "positions": [[1.300225, 1.57681, 7.831419], [4.179725, 1.30269, 0.293329], [1.579275, 4.45631, 7.831419], [4.458775, 4.18219, 0.293329], [0.369822, 0.029134, 2.031187], [2.509678, 2.908634, 2.031187], [1.300225, 1.57681, 4.355703], [4.179725, 1.30269, 3.769045], [1.579275, 4.45631, 4.355703], [4.458775, 4.18219, 3.769045], [5.389178, -0.029134, 6.093561], [3.249322, 2.850366, 6.093561], [0.0, -0.0, 0.0], [2.8795, 2.8795, 0.0], [0.0, -0.0, 4.062374], [2.8795, 2.8795, 4.062374], [2.92934, -0.06949, 2.031187], [-0.04984, 2.81001, 2.031187], [2.82966, 0.06949, 6.093561], [0.04984, 2.94899, 6.093561]]}}, {"material": "Ba₀.₅Pb₀.₅TiO₃", "is_an_ordered_model_of_an_alloy": true, "strains_along_the_cell_vectors_in_the_plane_percent": [2.73, 2.73], "principal_strains_in_the_plane_percent": [2.73, 2.73], "strain_along_the_growth_percent": -1.88, "mean_bonds_A": {"Ti–O": 2.006}, "mean_B_O_B_angles_degrees": {"in the plane": 179.3, "across the plane": 180.0}, "electronic_permittivity_r2scan": 6.78, "share_of_exact_exchange": 0.147, "orbitals_of_the_edges_r2scan": {"valence": {"O 2p": 0.768, "Pb 6s": 0.231}, "conduction": {"Ti 3d": 0.998}}, "gap_eV": {"r²SCAN": 1.929, "HSE06": 2.758, "dielectric-dependent hybrid": 2.68, "that hybrid with spin–orbit coupling": 2.653}, "structure_before_relaxing_A": {"symbols": ["O", "O", "O", "O", "O", "O", "O", "O", "O", "O", "O", "O", "Ti", "Ti", "Ti", "Ti", "Ba", "Pb", "Ba", "Pb"], "cell": [[5.759, 0.0, 0.0], [0.0, 5.759, 0.0], [0.0, 0.0, 7.80193]], "positions": [[1.295775, 1.583725, -0.195026], [4.175275, 1.295775, 0.195026], [1.583725, 4.463225, -0.195026], [4.463225, 4.175275, 0.195026], [0.287983, 0.0, 1.950482], [2.591517, 2.8795, 1.950482], [1.295775, 1.583725, 4.09599], [4.175275, 1.295775, 3.705939], [1.583725, 4.463225, 4.09599], [4.463225, 4.175275, 3.705939], [-0.287983, 0.0, 5.851447], [3.167483, 2.8795, 5.851447], [0.0, 0.0, 0.0], [2.8795, 2.8795, 0.0], [0.0, 0.0, 3.900965], [2.8795, 2.8795, 3.900965], [2.8795, 0.0, 1.950482], [0.0, 2.8795, 1.950482], [2.8795, 0.0, 5.851447], [0.0, 2.8795, 5.851447]]}, "structure_after_relaxing_A": {"symbols": ["O", "O", "O", "O", "O", "O", "O", "O", "O", "O", "O", "O", "Ti", "Ti", "Ti", "Ti", "Ba", "Pb", "Ba", "Pb"], "cell": [[5.759, 0.0, 0.0], [0.0, 5.759, 0.0], [0.0, 0.0, 7.779558]], "positions": [[1.430519, 1.448983, 7.778975], [4.328516, 1.449017, 0.000478], [1.430484, 4.309983, 7.77908], [4.328481, 4.310017, 0.000583], [0.000582, -5.9e-05, 1.94489], [2.879172, 2.87945, 1.94489], [1.430519, 1.448983, 3.890362], [4.328516, 1.449017, 3.889301], [1.430484, 4.309983, 3.890257], [4.328481, 4.310017, 3.889196], [5.758418, 5.9e-05, 5.834669], [2.879828, 2.87955, 5.834669], [-0.0, 0.0, -0.0], [2.8795, 2.8795, 0.0], [-0.0, 0.0, 3.889779], [2.8795, 2.8795, 3.889779], [2.879261, 6.8e-05, 1.94489], [-0.001217, 2.879834, 1.94489], [2.879739, -6.8e-05, 5.834669], [0.001217, 2.879166, 5.834669]]}}], "superlattice": {"thicknesses_A": {"Ba₀.₅Pb₀.₅TiO₃": 21.4, "PbSnO₃": 26.4}, "atoms_held": [1, 3, 6, 8, 11, 14, 17, 20, 23, 26, 29, 31, 34, 36, 39, 42, 45, 48, 51, 53, 56, 59, 63, 66, 70, 73, 76, 79, 82, 85, 89, 92, 95, 98, 102, 105, 108, 111, 115, 118], "structure_before_relaxing_A": {"symbols": ["O", "O", "O", "O", "O", "O", "O", "O", "O", "O", "O", "O", "O", "O", "O", "O", "O", "O", "O", "O", "O", "O", "O", "O", "O", "O", "O", "O", "O", "O", "O", "O", "O", "Ti", "Ti", "Ti", "Ti", "Ti", "Ti", "Ti", "Ti", "Ti", "Ti", "Ti", "Ba", "Ba", "Ba", "Pb", "Pb", "Pb", "Ba", "Ba", "Pb", "Pb", "Pb", "O", "O", "O", "O", "O", "O", "O", "O", "O", "O", "O", "O", "O", "O", "O", "O", "O", "O", "O", "O", "O", "O", "O", "O", "O", "O", "O", "O", "O", "O", "O", "O", "O", "O", "O", "O", "O", "O", "O", "Sn", "Sn", "Sn", "Sn", "Sn", "Sn", "Sn", "Sn", "Sn", "Sn", "Sn", "Sn", "Sn", "Pb", "Pb", "Pb", "Pb", "Pb", "Pb", "Pb", "Pb", "Pb", "Pb", "Pb", "Pb", "Pb"], "cell": [[5.759, 0.0, 0.0], [0.0, 5.759, 0.0], [0.0, 0.0, 47.799216]], "positions": [[1.430519, 1.448983, 47.798632], [1.430519, 1.448983, 7.778975], [1.430519, 1.448983, 15.558533], [4.328516, 1.449017, 7.780036], [4.328516, 1.449017, 15.559594], [1.430484, 4.309983, 47.798737], [1.430484, 4.309983, 7.77908], [1.430484, 4.309983, 15.558638], [4.328481, 4.310017, 7.780141], [4.328481, 4.310017, 15.559699], [0.000582, 5.758941, 1.94489], [0.000582, 5.758941, 9.724448], [0.000582, 5.758941, 17.504006], [2.879172, 2.87945, 1.94489], [2.879172, 2.87945, 9.724448], [2.879172, 2.87945, 17.504006], [1.430519, 1.448983, 3.890362], [1.430519, 1.448983, 11.66992], [1.430519, 1.448983, 19.449478], [4.328516, 1.449017, 3.889301], [4.328516, 1.449017, 11.668859], [4.328516, 1.449017, 19.448417], [1.430484, 4.309983, 3.890257], [1.430484, 4.309983, 11.669815], [1.430484, 4.309983, 19.449373], [4.328481, 4.310017, 3.889196], [4.328481, 4.310017, 11.668754], [4.328481, 4.310017, 19.448312], [5.758418, 5.9e-05, 5.834669], [5.758418, 5.9e-05, 13.614227], [2.879828, 2.87955, 5.834669], [2.879828, 2.87955, 13.614227], [2.879828, 2.87955, 21.393785], [0.0, 0.0, -0.0], [0.0, 0.0, 7.779558], [0.0, 0.0, 15.559116], [2.8795, 2.8795, 7.779558], [2.8795, 2.8795, 15.559116], [0.0, 0.0, 3.889779], [0.0, 0.0, 11.669337], [0.0, 0.0, 19.448895], [2.8795, 2.8795, 3.889779], [2.8795, 2.8795, 11.669337], [2.8795, 2.8795, 19.448895], [2.879261, 6.8e-05, 1.94489], [2.879261, 6.8e-05, 9.724448], [2.879261, 6.8e-05, 17.504006], [5.757783, 2.879834, 1.94489], [5.757783, 2.879834, 9.724448], [5.757783, 2.879834, 17.504006], [2.879739, 5.758932, 5.834669], [2.879739, 5.758932, 13.614227], [0.001217, 2.879166, 5.834669], [0.001217, 2.879166, 13.614227], [0.001217, 2.879166, 21.393785], [1.300225, 1.57681, 23.131642], [1.300225, 1.57681, 31.256391], [1.300225, 1.57681, 39.381138], [4.179725, 1.30269, 23.7183], [4.179725, 1.30269, 31.843048], [4.179725, 1.30269, 39.967796], [4.179725, 1.30269, 0.293329], [1.579275, 4.45631, 23.131642], [1.579275, 4.45631, 31.256391], [1.579275, 4.45631, 39.381138], [4.458775, 4.18219, 23.7183], [4.458775, 4.18219, 31.843048], [4.458775, 4.18219, 39.967796], [4.458775, 4.18219, 0.293329], [0.369822, 0.029134, 25.456159], [0.369822, 0.029134, 33.580906], [0.369822, 0.029134, 41.705654], [2.509678, 2.908634, 25.456159], [2.509678, 2.908634, 33.580906], [2.509678, 2.908634, 41.705654], [1.300225, 1.57681, 27.780674], [1.300225, 1.57681, 35.905422], [1.300225, 1.57681, 44.03017], [4.179725, 1.30269, 27.194016], [4.179725, 1.30269, 35.318764], [4.179725, 1.30269, 43.443512], [1.579275, 4.45631, 27.780674], [1.579275, 4.45631, 35.905422], [1.579275, 4.45631, 44.03017], [4.458775, 4.18219, 27.194016], [4.458775, 4.18219, 35.318764], [4.458775, 4.18219, 43.443512], [5.389178, 5.729866, 21.393784], [5.389178, 5.729866, 29.518532], [5.389178, 5.729866, 37.64328], [5.389178, 5.729866, 45.768028], [3.249322, 2.850366, 29.518532], [3.249322, 2.850366, 37.64328], [3.249322, 2.850366, 45.768028], [0.0, 0.0, 23.424971], [0.0, 0.0, 31.549719], [0.0, 0.0, 39.674468], [2.8795, 2.8795, 23.424971], [2.8795, 2.8795, 31.549719], [2.8795, 2.8795, 39.674468], [2.8795, 2.8795, 0.0], [0.0, 0.0, 27.487346], [0.0, 0.0, 35.612094], [0.0, 0.0, 43.736842], [2.8795, 2.8795, 27.487346], [2.8795, 2.8795, 35.612094], [2.8795, 2.8795, 43.736842], [2.92934, 5.68951, 25.456159], [2.92934, 5.68951, 33.580906], [2.92934, 5.68951, 41.705654], [5.70916, 2.81001, 25.456159], [5.70916, 2.81001, 33.580906], [5.70916, 2.81001, 41.705654], [2.82966, 0.06949, 21.393784], [2.82966, 0.06949, 29.518532], [2.82966, 0.06949, 37.64328], [2.82966, 0.06949, 45.768028], [0.04984, 2.94899, 29.518532], [0.04984, 2.94899, 37.64328], [0.04984, 2.94899, 45.768028]]}, "structure_after_relaxing_A": {"symbols": ["O", "O", "O", "O", "O", "O", "O", "O", "O", "O", "O", "O", "O", "O", "O", "O", "O", "O", "O", "O", "O", "O", "O", "O", "O", "O", "O", "O", "O", "O", "O", "O", "O", "Ti", "Ti", "Ti", "Ti", "Ti", "Ti", "Ti", "Ti", "Ti", "Ti", "Ti", "Ba", "Ba", "Ba", "Pb", "Pb", "Pb", "Ba", "Ba", "Pb", "Pb", "Pb", "O", "O", "O", "O", "O", "O", "O", "O", "O", "O", "O", "O", "O", "O", "O", "O", "O", "O", "O", "O", "O", "O", "O", "O", "O", "O", "O", "O", "O", "O", "O", "O", "O", "O", "O", "O", "O", "O", "O", "Sn", "Sn", "Sn", "Sn", "Sn", "Sn", "Sn", "Sn", "Sn", "Sn", "Sn", "Sn", "Sn", "Pb", "Pb", "Pb", "Pb", "Pb", "Pb", "Pb", "Pb", "Pb", "Pb", "Pb", "Pb", "Pb"], "cell": [[5.759, 0.0, 0.0], [0.0, 5.759, 0.0], [0.0, 0.0, 47.799216]], "positions": [[1.482396, 1.304635, 47.624907], [1.430519, 1.448983, 7.778975], [1.350683, 1.41733, 15.571232], [4.328516, 1.449017, 7.780036], [4.254633, 1.475706, 15.560166], [1.392873, 4.245652, 47.679301], [1.430484, 4.309983, 7.77908], [1.359653, 4.346375, 15.558956], [4.328481, 4.310017, 7.780141], [4.259557, 4.293932, 15.556831], [0.052483, 5.672696, 1.92394], [0.000582, 5.758941, 9.724448], [-0.032073, 5.765787, 17.512454], [2.709062, 2.851214, 1.982719], [2.879172, 2.87945, 9.724448], [2.72424, 2.888226, 17.507856], [1.383249, 1.384394, 3.930129], [1.430519, 1.448983, 11.66992], [1.324483, 1.427539, 19.467314], [4.267917, 1.431046, 3.879308], [4.328516, 1.449017, 11.668859], [4.242587, 1.470926, 19.414308], [1.325863, 4.324815, 3.911604], [1.430484, 4.309983, 11.669815], [1.359261, 4.355249, 19.478269], [4.238231, 4.262502, 3.862957], [4.328481, 4.310017, 11.668754], [4.251106, 4.317858, 19.439896], [5.734019, -0.052507, 5.848122], [5.758418, 5.9e-05, 13.614227], [2.78415, 2.882008, 5.832245], [2.879828, 2.87955, 13.614227], [2.821326, 2.802507, 21.372197], [-0.053499, 0.104254, -0.061742], [0.0, 0.0, 7.779558], [0.134948, -0.014946, 15.574768], [2.8795, 2.8795, 7.779558], [3.075816, 2.882718, 15.558026], [0.131144, 0.083947, 3.887276], [0.0, 0.0, 11.669337], [0.13753, -0.02705, 19.45577], [3.076027, 2.863825, 3.893309], [2.8795, 2.8795, 11.669337], [3.115708, 2.895621, 19.458028], [2.903733, -0.003015, 1.923826], [2.879261, 6.8e-05, 9.724448], [2.951838, 0.00274, 17.519139], [5.928762, 3.16217, 1.973205], [5.757783, 2.879834, 9.724448], [6.068832, 2.824037, 17.487305], [2.927174, 5.761344, 5.847953], [2.879739, 5.758932, 13.614227], [0.202025, 3.001514, 5.867917], [0.001217, 2.879166, 13.614227], [0.302119, 2.822941, 21.320019], [1.196659, 1.67192, 23.302335], [1.300225, 1.57681, 31.256391], [1.31921, 1.555119, 39.385385], [4.084201, 1.199439, 23.544392], [4.179725, 1.30269, 31.843048], [4.161156, 1.278775, 39.93893], [4.382688, 1.383218, 0.059507], [1.654549, 4.516467, 23.243766], [1.579275, 4.45631, 31.256391], [1.559593, 4.435578, 39.376705], [4.489856, 4.14296, 23.607504], [4.458775, 4.18219, 31.843048], [4.479084, 4.152898, 39.934831], [4.399627, 4.298603, 0.03579], [0.312466, 0.102386, 25.462776], [0.369822, 0.029134, 33.580906], [0.316941, -0.156035, 41.697501], [2.540555, 2.926055, 25.466999], [2.509678, 2.908634, 33.580906], [2.558916, 2.746351, 41.694307], [1.259394, 1.617443, 27.733819], [1.300225, 1.57681, 35.905422], [1.500191, 1.364026, 43.972326], [4.145364, 1.269326, 27.239894], [4.179725, 1.30269, 35.318764], [4.26145, 1.36033, 43.453757], [1.602498, 4.481167, 27.742116], [1.579275, 4.45631, 35.905422], [1.434053, 4.293667, 44.001889], [4.463372, 4.177322, 27.2226], [4.458775, 4.18219, 35.318764], [4.396646, 4.232231, 43.519739], [5.538927, 5.804029, 21.382966], [5.395331, 5.749881, 29.525386], [5.389178, 5.729866, 37.64328], [5.61482, 5.650049, 45.796554], [3.238158, 2.85752, 29.524882], [3.249322, 2.850366, 37.64328], [3.159291, 2.700661, 45.735708], [0.032813, -0.029708, 23.424795], [0.0, 0.0, 31.549719], [-0.003521, 0.014414, 39.666168], [2.895671, 2.873652, 23.435888], [2.8795, 2.8795, 31.549719], [2.879899, 2.89478, 39.662417], [2.9155, 2.883207, -0.05821], [-0.011559, -0.01078, 27.49818], [0.0, 0.0, 35.612094], [-0.001094, 0.021732, 43.730311], [2.900298, 2.873446, 27.498837], [2.8795, 2.8795, 35.612094], [2.869004, 2.893119, 43.72019], [2.920579, 5.625064, 25.450595], [2.92934, 5.68951, 33.580906], [2.92071, 5.920834, 41.726243], [5.822696, 2.716336, 25.440943], [5.70916, 2.81001, 33.580906], [5.702404, 3.043404, 41.724054], [3.088625, 0.074889, 21.394804], [2.848419, 0.054865, 29.509486], [2.82966, 0.06949, 37.64328], [2.721258, 0.167886, 45.737846], [0.053849, 2.927516, 29.518301], [0.04984, 2.94899, 37.64328], [-0.00464, 3.163737, 45.862789]]}}, "run_times": ["r²SCAN relaxation of a strained layer in the DFT code, 4 runs (20 atoms): 23 to 63 s each on 16 vCPUs (AMD EPYC).", "r²SCAN bands and permittivity of a strained layer in the DFT code, 2 runs (20 atoms): 135 to 158 s each on 16 vCPUs (AMD EPYC).", "r²SCAN, HSE06, dielectric-dependent hybrid and spin–orbit levels of a strained layer in the DFT code, 2 runs (20 atoms): 162 to 240 s each on 16 vCPUs (AMD EPYC, Intel Xeon).", "r²SCAN relaxation of the superlattice (120 atoms): 342 s on 16 vCPUs (AMD EPYC)."]}